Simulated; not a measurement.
{"formula": "La11Ni4Zn9", "space_group": "Cmmm", "property": "Bader charges", "method": {"name": "r²SCAN, with Bader's analysis of the density", "program": "our DFT code", "known_error": "In our tests on over 100 crystals, our DFT code's and VASP's mean charges of an element differed by 0.01 e in the median, and by about 0.3 e at most, in perchlorates, where our DFT code's match a calculation with all the electrons."}, "notes": ["Sites are numbered by element in the order of the structure's list, and are given only where an element's atoms differ by 0.05 e or more.", "A Bader charge is not an oxidation state: in a salt it's usually smaller, and in an alloy it also counts how the atoms share the space.", "Our own script averages the atoms' charges, and gives any maximum of the density on a bond between two like atoms of a non-metal or metalloid to those atoms.", "Electrons between the atoms, as in an electride, count as an atom's unless the density has a maximum there."], "caution": "The crystal's structure or ground state is in some doubt; see the notes after the results.", "values": {"mean_charges_e": {"La": 1.13, "Ni": -1.09, "Zn": -0.9}, "charges_of_unlike_sites_e": {"La1": 1.13, "La2": 1.25, "La3": 1.05, "La4": 1.24, "La5": 1.06, "Zn1": -0.74, "Zn2": -0.91, "Zn3": -0.93}, "mean_basin_volumes_Å3": {"La": 24.5, "Ni": 19.8, "Zn": 25.2}}, "structure": {"cell": {"a": 14.313, "b": 21.541, "c": 3.735}, "sites": [["La", "2a", 0, 0, 0], ["La", "4g", 0.3068, 0, 0], ["La", "4i", 0, 0.1686, 0], ["La", "4i", 0, 0.3752, 0], ["La", "8p", 0.2405, 0.1715, 0], ["Ni", "8q", 0.1554, 0.3954, 0.5], ["Zn", "2c", 0.5, 0, 0.5], ["Zn", "8q", 0.098, 0.2708, 0.5], ["Zn", "8q", 0.1503, 0.068, 0.5]], "relaxed_in": "r²SCAN", "starting_structure": "a calculated one from the Alexandria database"}, "ground_state": {"method": "r²SCAN", "program": "our DFT code", "energy_above_hull_meV_per_atom": 0, "magnetic_order": "ferromagnetic", "kind_of_order_is_decided_in_this_method": false}, "notes_on_the_results": {"notes": ["The remaining notes are on the crystal's structure and ground state.", "The magnetic order is undecided, since the lowest states are too close to rank with confidence. DFT often gives a metal weak moments that the real one lacks, so this one's may not be real."]}, "run_times": {"this_property": ["Our DFT code, r²SCAN single point with Bader charges (24 atoms, 168 k-points, spin-polarised): 2.4 min on 16 vCPUs (AMD EPYC)."]}}